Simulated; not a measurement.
{"formula": "C16H12HgN6O4", "space_group": "P-1", "property": "electric field gradients and quadrupole couplings", "method": {"name": "r²SCAN+rVV10", "program": "dft", "known_error": "These runs use's own PAW data, which differ from the ground state's."}, "notes": ["The gradients are for atoms at rest. Vzz is the tensor's principal value of largest size. A coupling is the size of eQVzz/h, for the isotope's tabulated quadrupole moment Q (Stone, IAEA, INDC(NDS)-0833, 2021). A site's number counts its element's sites in the structure's order.", "Spin–orbit coupling is left out, which can move the gradients at and beside Hg. In our tests it moved some heavy elements' by next to nothing, and Bi's in Bi₂Se₃ by over half.", "We haven't compared a gradient at Hg with measurement, so the known error doesn't cover it.", "Our tests had no ²H, and no ¹⁴N in a molecule. Where water or a CH₃, NH₃ or NH₄ group turns, a measured coupling is an average, and can be far smaller.", "The remaining notes are on the crystal's structure and ground state.", "In a crystal of molecules, the gap in r²SCAN+rVV10 was typically 35 to 45% narrower than by G₀W₀ in our tests."], "caution": "Some of these results are doubtful; see the notes after them.", "values": {"sites": {"Hg": {"Vzz_1e21_V_per_m2": 14.1, "asymmetry": 0.89, "Vzz_axis": "at 43° to its shortest bond (to N)", "isotope": "201Hg", "quadrupole_coupling_size_MHz": 132, "highest_NQR_line_MHz": 74.3}, "C1": {"Vzz_1e21_V_per_m2": 3.64, "asymmetry": 0.55}, "C2": {"Vzz_1e21_V_per_m2": 3.71, "asymmetry": 0.11}, "C3": {"Vzz_1e21_V_per_m2": 3.65, "asymmetry": 0.58}, "C4": {"Vzz_1e21_V_per_m2": 3.71, "asymmetry": 0.13}, "C5": {"Vzz_1e21_V_per_m2": 3.12, "asymmetry": 0.34}, "C6": {"Vzz_1e21_V_per_m2": 3.55, "asymmetry": 0.43}, "C7": {"Vzz_1e21_V_per_m2": 3.85, "asymmetry": 0.1}, "C8": {"Vzz_1e21_V_per_m2": 3.38, "asymmetry": 0.44}, "C9": {"Vzz_1e21_V_per_m2": 3.22, "asymmetry": 0.3}, "C10": {"Vzz_1e21_V_per_m2": 3.53, "asymmetry": 0.09}, "C11": {"Vzz_1e21_V_per_m2": -2.58, "asymmetry": 0.86}, "C12": {"Vzz_1e21_V_per_m2": 2.62, "asymmetry": 0.79}, "C13": {"Vzz_1e21_V_per_m2": -2.65, "asymmetry": 0.88}, "C14": {"Vzz_1e21_V_per_m2": 2.95, "asymmetry": 0.37}, "C15": {"Vzz_1e21_V_per_m2": 2.95, "asymmetry": 0.33}, "C16": {"Vzz_1e21_V_per_m2": 2.65, "asymmetry": 0.77}, "O1": {"Vzz_1e21_V_per_m2": -16.6, "asymmetry": 0.7, "isotope": "17O", "quadrupole_coupling_size_MHz": 10.3, "highest_NQR_line_MHz": 2.86}, "O2": {"Vzz_1e21_V_per_m2": -15.4, "asymmetry": 0.85, "isotope": "17O", "quadrupole_coupling_size_MHz": 9.52, "highest_NQR_line_MHz": 2.58}, "O3": {"Vzz_1e21_V_per_m2": -15.3, "asymmetry": 0.84, "isotope": "17O", "quadrupole_coupling_size_MHz": 9.49, "highest_NQR_line_MHz": 2.57}, "O4": {"Vzz_1e21_V_per_m2": -16.3, "asymmetry": 0.72, "isotope": "17O", "quadrupole_coupling_size_MHz": 10.1, "highest_NQR_line_MHz": 2.8}, "N1": {"Vzz_1e21_V_per_m2": -11.9, "asymmetry": 0.36, "isotope": "14N", "quadrupole_coupling_size_MHz": 5.9, "highest_NQR_line_MHz": 4.96}, "N2": {"Vzz_1e21_V_per_m2": -11.9, "asymmetry": 0.35, "isotope": "14N", "quadrupole_coupling_size_MHz": 5.9, "highest_NQR_line_MHz": 4.95}, "N3": {"Vzz_1e21_V_per_m2": -6.35, "asymmetry": 0.39, "isotope": "14N", "quadrupole_coupling_size_MHz": 3.14, "highest_NQR_line_MHz": 2.66}, "N4": {"Vzz_1e21_V_per_m2": -6.32, "asymmetry": 0.38, "isotope": "14N", "quadrupole_coupling_size_MHz": 3.12, "highest_NQR_line_MHz": 2.64}, "N5": {"Vzz_1e21_V_per_m2": -10.4, "asymmetry": 0.5, "isotope": "14N", "quadrupole_coupling_size_MHz": 5.15, "highest_NQR_line_MHz": 4.51}, "N6": {"Vzz_1e21_V_per_m2": -10.4, "asymmetry": 0.52, "isotope": "14N", "quadrupole_coupling_size_MHz": 5.12, "highest_NQR_line_MHz": 4.51}, "H1": {"Vzz_1e21_V_per_m2": 2.64, "asymmetry": 0.07, "isotope": "2H", "quadrupole_coupling_size_MHz": 0.183, "highest_NQR_line_MHz": 0.14}, "H2": {"Vzz_1e21_V_per_m2": 2.7, "asymmetry": 0.05, "isotope": "2H", "quadrupole_coupling_size_MHz": 0.187, "highest_NQR_line_MHz": 0.143}, "H3": {"Vzz_1e21_V_per_m2": 2.63, "asymmetry": 0.06, "isotope": "2H", "quadrupole_coupling_size_MHz": 0.182, "highest_NQR_line_MHz": 0.139}, "H4": {"Vzz_1e21_V_per_m2": 2.69, "asymmetry": 0.04, "isotope": "2H", "quadrupole_coupling_size_MHz": 0.186, "highest_NQR_line_MHz": 0.141}, "H5": {"Vzz_1e21_V_per_m2": 2.73, "asymmetry": 0.06, "isotope": "2H", "quadrupole_coupling_size_MHz": 0.189, "highest_NQR_line_MHz": 0.144}, "H6": {"Vzz_1e21_V_per_m2": 2.6, "asymmetry": 0.08, "isotope": "2H", "quadrupole_coupling_size_MHz": 0.179, "highest_NQR_line_MHz": 0.138}, "H7": {"Vzz_1e21_V_per_m2": 2.73, "asymmetry": 0.04, "isotope": "2H", "quadrupole_coupling_size_MHz": 0.189, "highest_NQR_line_MHz": 0.144}, "H8": {"Vzz_1e21_V_per_m2": 2.64, "asymmetry": 0.07, "isotope": "2H", "quadrupole_coupling_size_MHz": 0.182, "highest_NQR_line_MHz": 0.14}, "H9": {"Vzz_1e21_V_per_m2": 2.73, "asymmetry": 0.06, "isotope": "2H", "quadrupole_coupling_size_MHz": 0.188, "highest_NQR_line_MHz": 0.144}, "H10": {"Vzz_1e21_V_per_m2": 2.74, "asymmetry": 0.06, "isotope": "2H", "quadrupole_coupling_size_MHz": 0.189, "highest_NQR_line_MHz": 0.145}, "H11": {"Vzz_1e21_V_per_m2": 2.66, "asymmetry": 0.07, "isotope": "2H", "quadrupole_coupling_size_MHz": 0.184, "highest_NQR_line_MHz": 0.141}, "H12": {"Vzz_1e21_V_per_m2": 2.67, "asymmetry": 0.06, "isotope": "2H", "quadrupole_coupling_size_MHz": 0.185, "highest_NQR_line_MHz": 0.141}}}, "structure": {"cell": {"a": 7.769, "b": 9.165, "c": 12.105, "alpha": 81.32, "beta": 82.34, "gamma": 72.79}, "sites": [["Hg", "2i", 0.1211, 0.3393, 0.2595], ["C", "2i", 0.2251, 0.1489, 0.4993], ["C", "2i", 0.2223, 1.0039, 0.9853], ["C", "2i", 0.2618, 0.4598, 0.0098], ["C", "2i", 0.2552, 0.6426, 0.5303], ["C", "2i", 0.2674, 0.8743, 0.061], ["C", "2i", 0.3169, 0.0868, 0.5965], ["C", "2i", 0.3333, 0.0199, 0.8848], ["C", "2i", 0.3711, 0.4723, 0.9082], ["C", "2i", 0.3142, 0.747, 0.4525], ["C", "2i", 0.3509, 0.5736, 0.6247], ["C", "2i", 0.4338, 0.2827, 0.4361], ["C", "2i", 0.4278, 0.7569, 0.0391], ["C", "2i", 0.4621, 0.2274, 0.0642], ["C", "2i", 0.4875, 0.9057, 0.8593], ["C", "2i", 0.5031, 0.6108, 0.6423], ["C", "2i", 0.4725, 0.7847, 0.4666], ["O", "2i", 0.044, 0.3891, 0.8183], ["O", "2i", 0.0635, 0.7664, 0.8339], ["O", "2i", 0.0245, 0.574, 0.3486], ["O", "2i", 0.0334, 0.0943, 0.3129], ["N", "2i", 0.044, 0.3329, 0.731], ["N", "2i", 0.0552, 0.8874, 0.7689], ["N", "2i", 0.2828, 0.2438, 0.4211], ["N", "2i", 0.3075, 0.3408, 0.0864], ["N", "2i", 0.4657, 0.1168, 0.613], ["N", "2i", 0.5237, 0.3683, 0.8839], ["H", "2i", 0.1056, 0.1178, 0.4867], ["H", "2i", 0.101, 0.0959, 1.0026], ["H", "2i", 0.1391, 0.5501, 0.0279], ["H", "2i", 0.1374, 0.6092, 0.5173], ["H", "2i", 0.1845, 0.8598, 0.1391], ["H", "2i", 0.2634, 0.0109, 0.6604], ["H", "2i", 0.2957, 0.124, 0.8271], ["H", "2i", 0.329, 0.5737, 0.8485], ["H", "2i", 0.2447, 0.7998, 0.3783], ["H", "2i", 0.3054, 0.4879, 0.6833], ["H", "2i", 0.4208, 0.4458, 0.2865], ["H", "2i", 0.4274, 0.0804, 0.2181]], "relaxed_in": "r²SCAN+rVV10", "starting_structure": "a measured one from the Crystallography Open Database"}, "ground_state": {"method": "r²SCAN+rVV10", "program": "dft", "energy_above_hull_meV_per_atom": 403, "magnetic_order": "none"}, "notes_on_the_results": {"notes": ["Where the asymmetry is near 1, Vzz's sign and axis say little.", "The remaining notes are on the crystal's structure and ground state.", "Its volume ends 10% smaller and its cell's a ends 8% shorter than in the measured structure from which it began. The calculation leaves out thermal and zero-point expansion."]}, "run_times": {"this_property": ["r²SCAN+rVV10 single point with electric field gradients (78 atoms, 60 k-points): 2.7 min on 4 vCPUs (Intel Xeon)."]}}